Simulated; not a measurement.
{"title": "A matched pair for the selective deposition of HfO₂: Hf(NMe₂)₄, with aniline as the inhibitor, on TaN(100) and on HfO₂", "precursor": "Hf(NMe₂)₄ [tetrakis(dimethylamido)hafnium]", "inhibitor": "aniline", "co-reactant": "H₂O [water]", "series": ["Selective deposition: Hf(NMe₂)₄ [tetrakis(dimethylamido)hafnium], after aniline, on two surfaces. The first is each member in turn, and the second is amorphous HfO₂ with 6.7 OH per nm²", "Selective deposition: Hf(NMe₂)₄ [tetrakis(dimethylamido)hafnium], after each inhibitor, on two surfaces. The first is bare cubic TaN(100), distorted, and the second is amorphous HfO₂ with 6.7 OH per nm²"], "method": "Plane-wave PAW DFT, on periodic slabs. Learned potentials quenched any glass and proposed the poses and paths, and r²SCAN+rVV10 refined the lowest, so it gives the structures, bond lengths and charges. The other functionals' energies are single points on those structures, with hybrids only where the slab has a gap. A lower pose or path may exist, and only a few sorts of first reaction were searched. On a layer those were up to three sorts at what is left of the surface, and one attack on the inhibitor.", "known_errors": "Such calculations failed our test of whether they predict a measured selectivity. A kinetic rule, which we fixed beforehand, turned their energies into a call of growth on one surface, on the other, or with no selectivity. It was right for 22 of 50 published cases (44%), where always saying “no selectivity” is right for 25. Of the 25 selective cases it got 6 and had 3 backwards, and it called 9 of the other 25 selective. Where all the functionals agreed it was right for 19 of 38. On 24 further cases it got 11, as does that same guess. This tests the slabs, the energies and that rule together, and says nothing of any one energy's accuracy. The simpler comparisons of rates that are given here weren't tested themselves, and neither they nor the methods' agreement should be read as a forecast of whether or where a film grows. Each surface is one small, ideal patch, which is taken to stay as it is. A rate is that of the most reactive site that was found, however scarce, so a face with few such sites can seem as reactive as one with many. Steps, grain boundaries, dirt, later reactions, the precursor's decomposition in the gas and the growth of nuclei are left out, so a ratio of first steps' rates isn't a film's selectivity. This method's transition states missed our check against measurements: r²SCAN+rVV10 put 18 of 19, mostly of small molecules on silicon and metals, lower against the gas than experiments do, and was off by 0.38 eV on average (76% of their mean size, or 3.7 decades in a rate at 250 °C), and rev-vdW-DF2 by 0.30 eV (59%). A second check judged r²SCAN+rVV10's mean errors by pass marks that we fixed beforehand. Its measurements are mostly of small molecules, and its desorptions mostly of weakly bound ones, near 200 K. The 55 free-energy barriers to desorption from metals were 22% off, mostly too high, which passes, but is no better than guessing one value for all (rev-vdW-DF2 was 30% off, mostly too low, and misses). Without Au and Ag r²SCAN+rVV10's error is 32%, which would miss. The 31 on bare oxides and graphite were 18% off, which passes (rev-vdW-DF2 was 29% off, and misses). The 20 prefactors of desorption were 1.5 decades off, mostly too high, which only just passes, but is no better than guessing one value for all. The 16 free-energy barriers to a first reaction on metals were 26% off, mostly too low, which misses (rev-vdW-DF2 was 26% off, mostly too low, and misses). The 14 free-energy barriers to a layer's decomposition on metals were 51% off, mostly too high, which misses, and is no better than guessing one value for all (rev-vdW-DF2 was 50% off, and misses). The worst was four times too high, in a perfect layer that left its fragments no free site, and 3 more layers gave no value. The 10 chances that a precursor reacts at a collision were 4.2 decades off, too high in 8, which misses, and is no better than guessing one value for all (rev-vdW-DF2 was 4.0 decades off, too high in 8, and misses). About half of those references are our estimates from the dose that saturates a face, whereas the calculation is for its best site. The 12 chances that H₂ or CH₄ reacts at a collision with a metal were 1.6 decades off, too high in 12, which passes (rev-vdW-DF2 was 1.0 decades off, too high in 10, and passes). The 43 full layers' densities were 27% off, which misses. On metals the outcome was right for 42 of 43 molecules that react on heating, and 18 of 27 that leave whole, which misses. Another 5 of its slowest cases hadn't ended. No rate was checked for a precursor of Mo, Ru or Hf, on a native oxide, or for any precursor on a layer. The TaN(100) slab isn't in its lowest form. The values here count from the slab as it was prepared, unless they say otherwise. We didn't test whether a state has taken a lower form. Our TaN(100) has only three planes, which may be too few. ", "definitions": "Energies are electronic ones, in eV, with no zero-point term. A binding energy, a top and a reaction energy count from the surface and the molecule apart, and are negative where they lie lower. A reaction's top is its highest saddle, or what stands in for one, and its products may lie higher still. Its barrier is that top above the whole molecule's bound state, as it's given. No barrier was searched between that state and the gas or a path's start, so the desorption barrier is taken as the binding's size. A reaction's values are those of the site where its path was followed, and its product may lie lower at another. A table of the fastest reaction's rates takes each method's own fastest at each temperature. But on a layer each reaction's way in from the gas was followed too, and gives the top where it's the harder step. A layer's loss counts from the intact layer, with any co-reactant apart. It's that of one of the better-held molecules, so a weaker one may go sooner, and the last ones later. A method that has no value for it is given r²SCAN+rVV10's in the fates. Those and the uptakes are a freshly dosed layer's, before any co-reactant. A star marks what is bound to the surface, and ·H a molecule or ligand that has taken up a hydrogen.", "rates": {"about": "Rates are by transition-state theory, from each named method's energies on r²SCAN+rVV10's structures, with a value for each temperature. The spread is the range of the methods' logarithms. rev-vdW-DF2 and optB88-vdW are close kin, so their agreement shows little. Gases are ideal, with their translation, rigid rotation, symmetry number and spin. Calculated vibrations are r²SCAN+rVV10's harmonic ones, of the whole molecule and of the surface's light atoms that it engages. A small imaginary one counts as real, and any under 50 cm⁻¹ is raised to that. Estimated vibrations come from a rule of ours, which turns a gas's rigid motions into soft vibrations and is fitted to calculated ones, so their prefactors are only typical ones. On 919 calculated states, most of them outside that fit, it misses the free energy's thermal part by 12% on average (about 13-fold in a rate at 280 °C), and by far more with bulky ligands, so it's shifted to match a like calculated state where there is one. For a bulky precursor that is bonded or reacting on an insulator's layer, that shift instead comes from fits of ours to how tightly its structure is held, made on about 4,000 calculated states. With each face left out in turn, they miss those states' thermal part by 5% on average (about threefold in a rate at 250 °C). They're less sure in the most crowded states, and at a top that is no saddle. On a conductor's layer the same fits are used, and are less sure, since they were made on insulators. They're corrected there by half of their mean miss on the clean face, for that precursor or else for others. Every site is taken to cover 0.2 nm², to match the calculated one, to ignore its neighbours and to trap each molecule that strikes it while it's empty. Desorption follows from that by detailed balance. “At once” marks a constant over kT/h, about 10¹³ s⁻¹, where this theory fails and no spread is given. A reaction's rate is how fast an unreacted site is converted for good, if that were its only reaction. A product can fall back until its by-product leaves, or until a further step uses it up, which is assumed to take a second. Only the time that a site spends unreacted is counted, so a rate can exceed that step's. A layer's group that leaves as a molecule counts as lost only once it's in the gas. An H atom that splits off an arriving molecule on a metal is assumed not to return. The rate includes the wait for a molecule, so it can't exceed the collisions, and methods that all reach that limit may still differ on the barrier. Tunnelling, other conformers and a weakly bound molecule's free gliding are left out, so the spread isn't the whole error. These are single steps on an ideal face, and not rates of growth.", "celsius": [150, 250, 350], "pressures_Pa": {"precursor": 10, "inhibitor": 100, "co-reactant": 100}}, "surfaces": {"TaN(100)": {"is": "bare cubic TaN(100), distorted", "note": "Real cubic TaN has vacancies. This perfect, thin slab distorts, which lifts one top N in four and lowers the energy by about 0.17 eV for each top Ta. That pattern is this cell's, not a measured one, and an adsorbate can change it.", "work_function_eV": {"r²SCAN+rVV10": 3.34}}, "HfO₂": {"is": "amorphous HfO₂ with 6.7 OH per nm²", "note": "This is one patch of 1.2 nm² of one glass, whose sites differ from each other and from other patches'.", "slab's_band_edges_from_the_vacuum_eV": {"r²SCAN+rVV10": {"highest_filled": -5.69, "lowest_empty": -1.4}, "HSE06-D3(BJ)": {"highest_filled": -6.39, "lowest_empty": -1.07}}}}, "precursor_on_the_clean_surfaces": {"TaN(100)": {"doubts": ["Some of these results are doubtful; see the notes after them."], "whole_molecule": {"held_by": "1 bond between its Hf and the face's N and 3 bonds between its N and the face's Ta", "shortest_distances_Å": {"its Hf to the face's N": 2.03, "its N to the face's Ta": 2.22}, "its_most_stretched_bond": "Hf–N, by 14%", "bader_charge_of_the_bound_molecule_e": -0.27, "binding_energy_eV": {"r²SCAN+rVV10": -4.35, "rev-vdW-DF2": -3.4, "optB88-vdW": -3.75, "spread": "0.95 eV (22%)"}, "vibrations": "calculated", "desorption": {"log10_rate_constant_per_second": {"r²SCAN+rVV10": [-26.6, -16.9, -10.4], "rev-vdW-DF2": [-15.3, -7.8, -2.7], "optB88-vdW": [-19.4, -11.1, -5.5], "spread": [11.3, 9.1, 7.7]}}}, "fastest_reaction_by_r²SCAN+rVV10_at_250_C": {"equation": "Hf(NMe₂)₄ → C₈H₂₃HfN₄* + H*, by C–H scission, on the face's metal atoms", "doubts": ["Its top is the highest structure on the lowest way through all that DFT's search calculated, and may be no true saddle.", "Some of these results are doubtful; see the notes after them."], "sort": "scission of one of its C–H bonds on the face's metal atoms", "lengths_at_its_top_Å": {"C–H, parting": 1.41}, "bader_charge_of_the_gas's_atoms_at_its_end_e": -1.15, "reaction_energy_eV": {"r²SCAN+rVV10": -4.74, "rev-vdW-DF2": -3.88, "optB88-vdW": -4.1, "spread": "0.86 eV (18%)"}, "vibrations": "calculated", "notes_on_the_results": {"doubts": ["An approximate top stands in for its transition state, so its rate is rough. By r²SCAN+rVV10 at 250 °C its H could return within a second, so its rate holds only if that H is carried off.", "Its reaction energy is that of a lower form of the product, to which no way was calculated."]}}, "other_reactions": [{"equation": "Hf(NMe₂)₄ → Hf(NMe₂)₃* + NMe₂*", "r²SCAN+rVV10": {"reaction_energy_eV": -4.38}, "notes_on_the_results": {"doubts": ["At 250 °C its product mostly falls back."]}}, {"equation": "Hf(NMe₂)₄ → C₈H₂₃HfN₄* + H*, by C–H scission, with the H going to the face's N", "no_result": "DFT followed it, but its top, its product or its rate was unsound, so its values are left out. As calculated it wasn't clearly faster than those that are given, though it might be."}], "notes_on_the_results": {"doubts": ["The face has rearranged under the bound molecule, in that 2 of its Ta–N bonds parted. The binding includes that, and no barrier to it was searched for.", "The single point of the bound molecule has a force of 0.12 eV/Å, where the run that made its structure had 0.02. That run had no spin, and the single point has moments."]}}, "HfO₂": {"doubts": ["Some of these results are doubtful; see the notes after them."], "whole_molecule": {"held_by": "1 bond between its Hf and the face's O, 1 bond between its N and the face's Hf and 1 hydrogen bond between its N and the face's H", "shortest_distances_Å": {"its Hf to the face's O": 2.13, "its N to the face's Hf": 2.33, "its N to the face's H": 1.88}, "its_most_stretched_bond": "Hf–N, by 11%", "bader_charge_of_the_bound_molecule_e": 0.07, "binding_energy_eV": {"r²SCAN+rVV10": -2.19, "rev-vdW-DF2": -1.83, "optB88-vdW": -2.14, "HSE06-D3(BJ)": -2.18, "ωB97M-V": -2.24, "spread": "0.41 eV (19%)"}, "vibrations": "calculated", "desorption": {"log10_rate_constant_per_second": {"r²SCAN+rVV10": [-2.5, 2.2, 5.5], "rev-vdW-DF2": [5.7, 8.3], "optB88-vdW": [-1.9, 2.7, 5.9], "HSE06-D3(BJ)": [-2.4, 2.3, 5.5], "ωB97M-V": [-3.2, 5.0]}}}, "fastest_reaction_by_r²SCAN+rVV10_at_250_C": {"equation": "O–H* + Hf(NMe₂)₄ → O–Hf(NMe₂)₃* + HNMe₂", "doubts": ["Some of these results are doubtful; see the notes after them."], "sort": "exchange of its NMe₂ with the face's O–H", "lengths_at_its_top_Å": {"O–H, parting": 1.1, "Hf–O, forming": 2.56}, "desorption_barrier_of_the_by_product_eV": {"r²SCAN+rVV10": 1.08, "rev-vdW-DF2": 0.94, "optB88-vdW": 1.08, "HSE06-D3(BJ)": 0.92, "ωB97M-V": 1.17, "spread": "0.25 eV (23%)"}, "vibrations": "calculated and estimated", "notes_on_the_results": {"doubts": ["Another proposed path, which might be lower, came to nothing in DFT."]}}, "other_reactions": [{"equation": "Hf(NMe₂)₄ → HfC₈H₂₄N₄(H)*, with what it took from the face in brackets", "no_result": "DFT followed it, but its top, its product or its rate was unsound, so its values are left out. As calculated it wasn't clearly faster than those that are given, though it might be."}, {"equation": "Hf(NMe₂)₄ → Hf(NMe₂)₃* + NMe₂*", "no_result": "DFT followed it, but its top, its product or its rate was unsound, so its values are left out. As calculated it wasn't clearly faster than those that are given, though it might be."}], "notes_on_the_results": {"doubts": ["The face has rearranged under the bound molecule, in that 1 of its Hf–O bonds parted. The binding includes that, and no barrier to it was searched for."]}}}, "inhibitor_on_the_clean_surfaces": {"TaN(100)": {"doubts": ["Some of these results are doubtful; see the notes after them."], "whole_molecule": {"held_by": "5 bonds between its C and the face's Ta", "shortest_distances_Å": {"its C to the face's Ta": 2.34}, "its_most_stretched_bond": "C–C, by 11%", "bader_charge_of_the_bound_molecule_e": -0.93, "binding_energy_eV": {"r²SCAN+rVV10": -2.37, "rev-vdW-DF2": -2.13, "optB88-vdW": -2.14, "spread": "0.24 eV (10%)"}, "vibrations": "calculated", "desorption": {"log10_prefactor_per_second_at_250_C": 19.1, "log10_rate_constant_per_second": {"r²SCAN+rVV10": [-9.0, -3.6, 0.0], "rev-vdW-DF2": [-6.1, -1.2, 2.0], "optB88-vdW": [-6.2, -1.4, 1.9], "spread": [2.9, 2.4, 2.0]}}}, "fastest_reaction_by_r²SCAN+rVV10_at_250_C": {"equation": "aniline → NHPh* + H*, by N–H scission, with the H going to the face's N", "doubts": ["Some of these results are doubtful; see the notes after them."], "sort": "scission of its N–H bond at the face's N", "lengths_at_its_top_Å": {"N–H, parting": 1.33, "H–N, forming": 1.29}, "bader_charge_of_the_gas's_atoms_at_its_end_e": -0.32, "reaction_energy_eV": {"r²SCAN+rVV10": -1.9, "rev-vdW-DF2": -1.63, "optB88-vdW": -1.77, "spread": "0.27 eV (14%)"}, "vibrations": "calculated and estimated", "log10_prefactor_per_second_at_250_C": 13.8, "notes_on_the_results": {"doubts": ["By r²SCAN+rVV10 at 250 °C its H could return within a second, so its rate holds only if that H is carried off.", "Its reaction energy is that of a lower form of the product, to which no way was calculated."]}}, "other_reactions": [{"equation": "aniline → C₆H₆N* + H*, by C–H scission, on the face's metal atoms", "doubts": ["Some of these results are doubtful; see the notes after them."], "r²SCAN+rVV10": {"reaction_energy_eV": -2.5}, "notes_on_the_results": {"doubts": ["Its reaction energy is that of a lower form of the product, to which no way was calculated."]}}, {"equation": "aniline → NHPh* + H*, by N–H scission, on the face's metal atoms", "r²SCAN+rVV10": {"reaction_energy_eV": -2.45}}], "notes_on_the_results": {"doubts": ["The single point of the bound molecule has a force of 0.13 eV/Å, where the run that made its structure had 0.02. That run had no spin, and the single point has moments."]}}, "HfO₂": {"whole_molecule": {"held_by": "1 bond between its N and the face's Hf and 1 hydrogen bond between its H and the face's O", "shortest_distances_Å": {"its N to the face's Hf": 2.45, "its H to the face's O": 1.93}, "bader_charge_of_the_bound_molecule_e": 0.05, "binding_energy_eV": {"r²SCAN+rVV10": -1.4, "rev-vdW-DF2": -1.18, "optB88-vdW": -1.42, "HSE06-D3(BJ)": -1.54}, "vibrations": "calculated", "desorption": {"log10_prefactor_per_second_at_250_C": 18.3, "log10_rate_constant_per_second": {"r²SCAN+rVV10": [3.1, 6.0, 8.0], "rev-vdW-DF2": [5.7, 8.1, 9.7], "optB88-vdW": [2.8, 5.8, 7.8], "HSE06-D3(BJ)": [1.4, 4.7, 6.9], "ωB97M-V": [1.9, 5.1, 7.2], "spread": [3.4, 2.8]}}}, "fastest_reaction_by_r²SCAN+rVV10_at_250_C": {"equation": "OH* + aniline → NHPh* + H₂O", "sort": "condensation of its N–H with the face's O–H group", "lengths_at_its_top_Å": {"N–H, parting": 1.44, "H–O, forming": 1.11, "Hf–N, forming": 2.28}, "reaction_energy_with_the_by_product_in_the_gas_eV": {"r²SCAN+rVV10": 0.28, "rev-vdW-DF2": 0.39, "optB88-vdW": 0.29, "HSE06-D3(BJ)": 0.1, "ωB97M-V": 0.25, "spread": "0.29 eV (104%)"}, "desorption_barrier_of_the_by_product_eV": {"r²SCAN+rVV10": 0.63, "rev-vdW-DF2": 0.58, "optB88-vdW": 0.65, "HSE06-D3(BJ)": 0.58, "ωB97M-V": 0.6, "spread": "0.07 eV (11%)"}, "vibrations": "calculated", "log10_prefactor_per_second_at_250_C": 13.2}, "other_reactions": [{"equation": "aniline → aniline*, which only swaps a proton with the face", "doubts": ["Some of these results are doubtful; see the notes after them."], "r²SCAN+rVV10": {"reaction_energy_eV": -1.37}, "notes_on_the_results": {"doubts": ["At 250 °C its product mostly falls back.", "Its saddle is very loose, or another motion's.", "Bonds other than its own changed too, and the energies include that.", "Its product is the whole molecule again, so its energy is no scission's, and its rate is only that of the swap."]}}]}}, "inhibitor_layers": {"TaN(100)": {"form": "a layer of C₆H₆N from aniline, held by C–Ta and N–Ta bonds (aniline → C₆H₆N* + ½ H₂)", "doubts": ["Some of these results are doubtful; see the notes after them."], "molecules_in_the_cell": 6, "molecules_per_nm2": 3.9, "height_Å": 5.5, "bonds_to_the_face": {"N–Ta": {"for_each_molecule": 1.0, "mean_Å": 2.26}, "C–Ta": {"for_each_molecule": 1.0, "mean_Å": 2.25}}, "share_of_the_face_hidden_from_above": 0.91, "widest_opening_with_one_missing_Å": 2.9, "energy_of_adding_the_first_eV": {"r²SCAN+rVV10": -1.86, "rev-vdW-DF2": -1.61, "optB88-vdW": -1.74, "spread": "0.25 eV (13%)"}, "loss_by_H₂O": {"equation": "C₆H₆N* + H₂O → aniline + OH*", "doubts": ["Some of these results are doubtful; see the notes after them."], "reaction_energy_with_the_by_product_in_the_gas_eV": {"r²SCAN+rVV10": 0.46, "rev-vdW-DF2": 0.35, "optB88-vdW": 0.45, "spread": "0.11 eV (24%)"}, "vibrations": "calculated", "log10_rate_per_molecule_per_second": {"r²SCAN+rVV10": [0.7, 3.9, 4.7], "rev-vdW-DF2": [3.7, 5.1, 5.4], "optB88-vdW": [2.2, 4.2, 4.8], "spread": [3.0, 1.2, 0.7]}, "notes_on_the_results": {"doubts": ["This is of H₂O's binding. The program warned of the electronic state or energy of the bound molecule (unconfirmed state)."]}}, "notes_on_the_results": {"doubts": ["The program warned of the clean slab (uncompensated moments).", "The single point of the cell with 5 molecules lies 0.10 eV below its relaxation's last energy, so the two are in unlike electronic states.", "The program warned of the cell with 6 molecules (unconfirmed state)."]}}, "HfO₂": {"form": "a layer of C₆H₆N from aniline, held by N–Hf bonds, in place of some of the face's OH (aniline + OH* → C₆H₆N* + H₂O)", "molecules_in_the_cell": 5, "molecules_per_nm2": 4.2, "height_Å": 4.2, "bonds_to_the_face": {"N–Hf": {"for_each_molecule": 1.6, "mean_Å": 2.26}}, "share_of_the_face_hidden_from_above": 0.95, "widest_opening_from_above_Å": 1.2, "widest_opening_with_one_missing_Å": 2.3, "face's_protons_left_in_the_cell": {"O–H": 3}, "energy_of_adding_the_first_eV": {"r²SCAN+rVV10": 0.23, "rev-vdW-DF2": 0.34, "optB88-vdW": 0.24, "HSE06-D3(BJ)": 0.04, "ωB97M-V": 0.19, "spread": "0.30 eV (130%)"}, "loss_by_heat": {"equation": "C₆H₆N* + H* → aniline", "doubts": ["Some of these results are doubtful; see the notes after them."], "reaction_energy_with_the_by_product_in_the_gas_eV": {"r²SCAN+rVV10": 1.11, "rev-vdW-DF2": 0.84, "optB88-vdW": 1.06, "HSE06-D3(BJ)": 1.26, "ωB97M-V": 1.13, "spread": "0.42 eV (38%)"}, "vibrations": "calculated and estimated", "log10_rate_per_molecule_per_second": {"r²SCAN+rVV10": [4.8, 6.9], "rev-vdW-DF2": [6.7, 8.0], "optB88-vdW": [0.9, 4.2, 6.4], "HSE06-D3(BJ)": [0.2, 3.6, 5.9], "ωB97M-V": [0.3, 3.7, 6.0]}, "notes_on_the_results": {"doubts": ["A stretch of its way has no located saddle, and a higher one may lie there.", "Its top has no imaginary vibration among the atoms that were moved, so it's very flat, or needs more of the face to move.", "The layer is crowded, in that its weakest molecule gains 0.5 eV less than a lone one in r²SCAN+rVV10. Any one molecule's loss can relieve that, so a fast loss may only thin the layer."]}}, "loss_by_H₂O": {"equation": "C₆H₆N* + H₂O → aniline + OH*", "doubts": ["Some of these results are doubtful; see the notes after them."], "reaction_energy_with_the_by_product_in_the_gas_eV": {"r²SCAN+rVV10": -0.2, "rev-vdW-DF2": -0.23, "optB88-vdW": -0.03, "HSE06-D3(BJ)": 0.04, "ωB97M-V": -0.04, "spread": "0.27 eV (135%)"}, "vibrations": "calculated", "log10_rate_per_molecule_per_second": {"r²SCAN+rVV10": [4.2, 4.4, 4.0], "rev-vdW-DF2": [3.8, 3.4, 3.1], "optB88-vdW": [4.4, 4.0, 3.7], "HSE06-D3(BJ)": [3.1, 2.9, 2.7], "ωB97M-V": [3.3, 3.4, 3.1]}, "notes_on_the_results": {"doubts": ["A stretch of its way has no located saddle, and a higher one may lie there.", "One of its bonds parts where no saddle was located, so its saddle is that of another stage.", "The layer is crowded, in that its weakest molecule gains 0.5 eV less than a lone one in r²SCAN+rVV10. Any one molecule's loss can relieve that, so a fast loss may only thin the layer."]}}, "notes_on_the_results": {"doubts": ["At 200 °C, with the inhibitor at 100 Pa and what it gives off at 0.1 Pa, this layer's free energy is about 1.2 eV a cell above that of the clean face, by r²SCAN+rVV10 and a lone molecule's thermal terms. So it would fill only with more of the inhibitor, or less of that gas."]}}}, "precursor_on_a_full_layer": {"TaN(100)": {"not_searched": ["The clean face's reaction Hf(NMe₂)₄ → C₈H₂₃HfN₄* + H*, by C–H scission, with the H going to the face's N wasn't searched here."], "whole_molecule": {"held_by": "no bond or hydrogen bond, going by distances", "shortest_distances_Å": {"its Hf to an inhibitor's H": 3.29}, "height_of_its_Hf_above_the_undisturbed_layer's_highest_heavy_atom_Å": 3.1, "bader_charge_of_the_bound_molecule_e": 0.0, "binding_energy_eV": {"r²SCAN+rVV10": -0.82, "rev-vdW-DF2": -0.65, "optB88-vdW": -0.97, "spread": "0.32 eV (39%)"}, "vibrations": "estimated", "desorption": {"log10_prefactor_per_second_at_250_C": 19.1, "log10_rate_constant_per_second": {"r²SCAN+rVV10": [10.6, 12.3, "at once"], "rev-vdW-DF2": [12.6, "at once", "at once"], "optB88-vdW": [8.9, 10.8, 12.2], "spread": [3.7, null, null]}}}}}, "comparison": {"about": "These are calculated steps on ideal slabs, and no forecast of whether or where a film grows, even where the methods agree. A rule that we built on such steps called 22 of 50 published cases of selective deposition rightly (44%), where always saying “no selectivity” gets 25. What follows comes from the same states as the rates above. The precursor's uptake is how often an empty site gains it for at least a second. Where the bound molecule stays that long, every collision is assumed to count, less any that a calculated saddle before that state turns back. Otherwise it's the collisions times the chance of its likeliest reaction that leaves its central atom there. It has a range where a product can fall back or carry that atom off, or where the whole molecule, if it ignored its neighbours, would fill most sites but leaves within a second, as the further step that uses that state up takes a second or no time. Where r²SCAN+rVV10 has a by-product leave within that second, its calculated exit is the further step, and gives no range. By our own criterion the inhibitor stays where a lone molecule takes the layer's form within 100 s at 100 Pa, and then can't return to the gas within a second. A form that loses an H to a metal, or an acidic one to a bare metallic nitride's N or a metal's adsorbed O (whose hop to the metal is assumed), stays instead unless it's over 0.2 eV uphill in free energy, with that H adsorbed or gone as H₂ at 0.1 Pa, and always where we lack the H's energy. The layer is then taken to be complete, unless heat removes one of its molecules, or takes one over the top of a scission on a metal (other than a β hydrogen's), within a second, which may only thin it, and the precursor then has no rate. Nor has it where a form that wouldn't last crosses such a top, or loses one of two fragments other than H, sooner than it returns to the gas. Otherwise, where no form stays the surface is taken to be clean, though a few molecules may still break there, and where only another form does, whose layer wasn't calculated, the precursor has no rate. A layer is full by our own cut-off on what a further molecule gains, and a missing molecule's site is as it was before the inhibitor came. Further bonds, cross-links and reactions of a molecule's leftover ligands are left out, and only a few sorts of loss were searched. A form that has given off a by-product is assumed not to return, though on a hydroxylated oxide it might, by taking a neighbouring OH's proton.", "the_inhibitor's_fate": {"TaN(100)": {"note": "These leave out its decomposition, which has no calculated rate.", "r²SCAN+rVV10": ["stays unless it decomposes", "stays unless it decomposes", "stays unless it decomposes"], "rev-vdW-DF2": ["stays unless it decomposes", "stays unless it decomposes", "stays unless it decomposes"], "optB88-vdW": ["stays unless it decomposes", "stays unless it decomposes", "stays unless it decomposes"]}, "HfO₂": {"r²SCAN+rVV10": ["thins or decomposes", "thins or decomposes", "thins or decomposes"], "rev-vdW-DF2": ["thins or decomposes", "thins or decomposes", "thins or decomposes"], "optB88-vdW": ["thins or decomposes", "thins or decomposes", "thins or decomposes"], "HSE06-D3(BJ)": ["thins or decomposes", "thins or decomposes", "thins or decomposes"], "ωB97M-V": ["reacts too slowly to stay", "thins or decomposes", "thins or decomposes"]}}, "log10_of_the_precursor's_uptake_on_TaN(100)_over_that_on_HfO₂": {"without the inhibitor": {"r²SCAN+rVV10": [0.0, 0.0, 0.0], "rev-vdW-DF2": [0.0, 0.0, 0.2], "optB88-vdW": [0.0, 0.0, 0.0], "spread": [0.0, 0.0, 0.2]}}, "at_250_C": {"the inhibitor": "By r²SCAN+rVV10, on TaN(100) the inhibitor stays unless it decomposes, and on HfO₂ it thins or decomposes. On TaN(100) H₂O removes a better-held molecule of the layer in very roughly 10^-4 s (C₆H₆N* + H₂O → aniline + OH*, +0.5 eV). What that leaves can differ from the calculated gap. On TaN(100) no rate is given for the layer's loss by heat. On HfO₂ heat removes a better-held molecule of the layer in very roughly 10^-5 s (C₆H₆N* + H* → aniline, +1.1 eV). What that leaves can differ from the calculated gap. On HfO₂ H₂O removes a better-held molecule of the layer in very roughly 10^-4 s (C₆H₆N* + H₂O → aniline + OH*, -0.2 eV). What that leaves can differ from the calculated gap.", "without the inhibitor": "By r²SCAN+rVV10, on TaN(100) the precursor binds by 4.3 eV and stays, and is assumed to be taken up at every collision, which is an upper limit, as any barrier on its way in is left out. On TaN(100) the face has to rearrange to reach its bound state. On HfO₂ the precursor is taken up by reacting (O–H* + Hf(NMe₂)₄ → O–Hf(NMe₂)₃* + HNMe₂), at about 10^4 s⁻¹. Its calculated uptake is within tenfold on the two by all 3 methods. It's over 1 s⁻¹ on both by all 3 methods."}}, "run_times": {"about": "Measured hours of all the calculations that this pair draws on, most of which other records share. A card is a GPU.", "programs": ["dft", "dft", "PET-MAD-S 1.6.0", "dft-python", "simple-dftd3 1.7"], "r²SCAN+rVV10": {"core_hours": 8129.93}, "rev-vdW-DF2": {"core_hours": 595.1}, "optB88-vdW": {"core_hours": 610.0}, "HSE06-D3(BJ)": {"core_hours": 34.07, "card_hours": 0.3}, "ωB97M-V": {"core_hours": 98.83, "card_hours": 0.68}, "searches, and other runs": {"core_hours": 1417.65, "card_hours": 0.38}}}